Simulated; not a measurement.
{"formula": "Ba2VO4", "space_group": "P2_1/c", "property": "electric field gradients and quadrupole couplings", "method": {"name": "r²SCAN+U (U = 1 eV on V)", "program": "dft", "known_error": "In our tests on 74 crystals, none a known magnet or with a U, 83 quadrupole couplings lay typically 10% from the measured ones, but small ones can be far off, and in four salts with nearly degenerate d orbitals Fe's Mössbauer splittings were mostly 1.6 to 3 times too large."}, "notes": ["The gradients are for atoms at rest. Vzz is the tensor's principal value of largest size. A coupling is the size of eQVzz/h, for the isotope's tabulated quadrupole moment Q (Stone, IAEA, INDC(NDS)-0833, 2021). A site's number counts its element's sites in the structure's order.", "The gradients are those of the magnetic state, whose order, uneven filling of the orbitals or slight distortion can give a site a gradient or an asymmetry that the structure's symmetry forbids. Where it makes a site's atoms differ, the largest is given. An NQR line leaves out the hyperfine field of that order, which would split it.", "The remaining notes are on the crystal's structure and ground state.", "r²SCAN+U can choose the wrong magnetic order, or give one to a crystal that really has none.", "A U can give moments to a compound with one d electron that really has none, as it does the metal SrVO₃, and VO₂, whose ions really pair."], "caution": "Some of these results are doubtful; see the notes after them.", "values": {"sites": {"Ba1": {"Vzz_1e21_V_per_m2": -6.98, "asymmetry": 0.99, "isotope": "137Ba", "quadrupole_coupling_size_MHz": 39.8, "highest_NQR_line_MHz": 22.9}, "Ba2": {"Vzz_1e21_V_per_m2": -7.15, "asymmetry": 0.61, "isotope": "137Ba", "quadrupole_coupling_size_MHz": 40.8, "highest_NQR_line_MHz": 21.6}, "V": {"Vzz_1e21_V_per_m2": -4.71, "asymmetry": 0.34, "Vzz_axis": "at 49° to its shortest bond (to O)", "isotope": "51V", "quadrupole_coupling_size_MHz": 5.92, "highest_NQR_line_MHz": 1.25}, "O1": {"Vzz_1e21_V_per_m2": -1.88, "asymmetry": 0.26, "isotope": "17O", "quadrupole_coupling_size_MHz": 1.16, "highest_NQR_line_MHz": 0.344}, "O2": {"Vzz_1e21_V_per_m2": -2.0, "asymmetry": 0.39, "isotope": "17O", "quadrupole_coupling_size_MHz": 1.24, "highest_NQR_line_MHz": 0.361}, "O3": {"Vzz_1e21_V_per_m2": -1.29, "asymmetry": 0.69, "isotope": "17O", "quadrupole_coupling_size_MHz": 0.799, "highest_NQR_line_MHz": 0.222}, "O4": {"Vzz_1e21_V_per_m2": -2.1, "asymmetry": 0.08, "isotope": "17O", "quadrupole_coupling_size_MHz": 1.3, "highest_NQR_line_MHz": 0.389}}}, "structure": {"cell": {"a": 6.129, "b": 7.69, "c": 11.643, "beta": 117.85}, "sites": [["Ba", "4e", 0.0266, 0.0043, 0.3029], ["Ba", "4e", 0.3154, 0.6564, 0.575], ["V", "4e", 0.3401, 0.2193, 0.5816], ["O", "4e", 0.1421, 0.178, 0.1353], ["O", "4e", 0.2467, 0.1739, 0.9268], ["O", "4e", 0.2905, 0.5078, 0.0825], ["O", "4e", 0.3358, 0.7407, 0.3316]], "relaxed_in": "r²SCAN+U (U = 1 eV on V)", "starting_structure": "a guess, made by putting other elements into another crystal's structure, and relaxing or resizing it with learned potentials"}, "ground_state": {"method": "r²SCAN+U", "program": "dft", "energy_above_hull_meV_per_atom": 0, "magnetic_order": "antiferromagnetic", "kind_of_order_is_decided_in_this_method": false}, "notes_on_the_results": {"notes": ["By Löwdin's projections, V's d orbitals hold 3.33 electrons, and dxy + dx²−y² − (dxz + dyz)/2 − dz² is −0.52, with z along the axis of Vzz. These counts move charge from anions to cations, so they compare only between sites with like neighbours, and to about 0.03 electron. A positive imbalance makes Vzz more positive, but uneven p orbitals, which aren't counted, often outweigh it.", "Where the asymmetry is near 1, Vzz's sign and axis say little.", "The remaining notes are on the crystal's structure and ground state.", "The crystal's relaxation began in space group Pna2_1 with 28 atoms in the primitive cell, and didn't keep that symmetry.", "The lowest calculated mixture of competing phases rests on the fitted energy of V, with which that metal's compounds are usually off by 0.1 eV for each of its atoms, and seldom by over 0.3. Alloys and other metal-rich compounds of V are left out in r²SCAN+U, and one of them might lower the mixture.", "The magnetic order is undecided, since the lowest states are too close to rank with confidence.", "The gap depends on the order: in r²SCAN+U and on the same k-points, another state, with a net moment of 1.0 μB per formula unit, has a gap that is 0.13 eV narrower.", "The electrons with a U may settle in several states, and this is the lowest that a search found in this cell."]}, "run_times": {"this_property": ["r²SCAN+U single point with electric field gradients (28 atoms, 90 k-points, spin-polarised): 2.7 min on 16 vCPUs (AMD EPYC).", "r²SCAN+U single point (28 atoms, 90 k-points, spin-polarised): 6.7 min on 16 vCPUs (Intel Xeon).", "Together these used 2.5 vCPU-hours."]}}